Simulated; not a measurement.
{"material": "PtTe on Si(110)", "family": "metallic compounds on silicon and germanium", "design": {"semiconductor": "Si", "face": "(110)", "contact": "PtTe"}, "name": "PtTe on Si(110)", "semiconductor": "Si", "semiconductor_face": "(110)", "contact": "PtTe", "contact_structure": "relaxed from COD 8104022", "contact_space_group": "R-3m", "spin": "none, so any magnetic order is left out", "terminating_element": null, "segregated_element": null, "method": "Periodic cells of alternating semiconductor and contact, each with two interfaces and its own orientation of the contact, which takes the strain. The learned potential PET-MAD chose each cell's endings and arrangement. Our DFT code then relaxed all but the semiconductor's middle in r²SCAN (PAW, 480 eV). A barrier joins r²SCAN's Fermi level to the bulk's HSE06 band edges through the electrostatic potential in that middle, with spin–orbit coupling in the valence edge. It and the interface energy are means of the cell's two interfaces. The interface energy is against the bulk semiconductor and the strained contact, whose strain energy is the learned potential's, at the chemical potentials given, which are in the middle of any range that is left free, and against the pure element for any added atoms. That with no reservoir has each cell at the potentials that favour it least, of those that the two crystals allow. A relaxation has settled once its forces are under 0.12 eV/Å and the next step promises under 0.03 eV, or once they are under 0.35 eV/Å and two steps have gained under 0.03 eV.", "check_against_measurements": {"summary": "This method failed its comparison with measurements on such contacts. Against published barriers of 12 compound contacts on Si and Ge, half of them sputtered nitrides and most with one reading, it was 0.30 eV off (root mean square). The difference between two contacts was 0.36 eV off, which is worse than the 0.26 eV of predicting none, and had the right sign in only 7 of 18 pairs that differ by 0.2 eV or more. Three of the nitrides, including the worst miss, had an amorphous layer at the interface, which the calculation lacks, but it fails without them too. SiGe and interface energies are unchecked. So these values are this method's, and aren't known to be a real contact's.", "properties": {}}, "notes": ["every interface is clean and at 0 K; the search lets the outer 3 to 4 Å of each crystal mix, which for a reactive metal can take up most or all of the contact, as that may be only 11 Å thick", "the search is short and can miss the lowest arrangement, and the barriers have no image lowering or band bending", "the k-mesh is shifted to leave out the zone's centre, so states at a band's very edge aren't sampled; a negative barrier means that the Fermi level lies in the band, and its size is rough", "VASP supplied the band edges' small steps from the k-mesh to the true extrema, and the spin–orbit shift"], "caution": "Some of these results are doubtful; see the notes after them.", "electron_barrier_eV": 0.69, "hole_barrier_eV": 0.43, "hse06_band_gap_eV": 1.12, "interface_energy_J_per_m2": 0.06, "interface_energy_with_no_reservoir_J_per_m2": 0.39, "values_are": "means over the cells", "cells_without_a_result": 0, "barrier_standard_error_eV": 0.14, "barrier_standard_error_is": "from the 0.14 eV by which such a contact's cells usually scatter", "chemical_potentials_against_the_elements_eV": {"Si": 0.0, "Pt": -0.38, "Te": -0.38}, "cells": [{"contact_face": "(10-11)", "contact_strains_percent": [6.1, -5.4], "area_angstrom2": 83.7, "formula": "Pt27Si104Te18", "electron_barrier_eV": 0.69, "hole_barrier_eV": 0.43, "interface_energy_J_per_m2": 0.06, "k_mesh": [4, 4, 1], "largest_force_eV_per_angstrom": 0.076, "relaxation_settled": true, "thickest_mixed_layer_angstrom": 1.6, "contact_atoms": 45, "contact_atoms_over_3.6_angstrom_from_the_semiconductors": 21, "structure_from_the_learned_potential": {"lattice_angstrom": [[-7.693, 0.0, 0.0], [-3.846, -10.879, 0.0], [0.666, 4.892, 36.583]], "species": ["Te", "Te", "Te", "Te", "Te", "Te", "Pt", "Pt", "Pt", "Pt", "Pt", "Pt", "Si", "Si", "Si", "Si", "Si", "Si", "Pt", "Si", "Pt", "Si", "Si", "Si", "Si", "Si", "Si", "Si", "Si", "Si", "Si", "Si", "Si", "Si", "Si", "Si", "Si", "Si", "Si", "Si", "Si", "Si", "Si", "Si", "Si", "Si", "Si", "Si", "Si", "Si", "Si", "Si", "Si", "Si", "Si", "Si", "Si", "Si", "Si", "Si", "Si", "Si", "Si", "Si", "Si", "Si", "Si", "Si", "Si", "Si", "Si", "Si", "Si", "Si", "Si", "Si", "Si", "Si", "Si", "Si", "Si", "Si", "Si", "Si", "Si", "Si", "Si", "Si", "Si", "Si", "Si", "Si", "Si", "Si", "Si", "Si", "Si", "Si", "Si", "Si", "Si", "Si", "Si", "Si", "Si", "Si", "Si", "Si", "Si", "Si", "Si", "Pt", "Si", "Si", "Si", "Si", "Si", "Pt", "Si", "Pt", "Si", "Pt", "Pt", "Pt", "Pt", "Te", "Te", "Te", "Te", "Te", "Te", "Pt", "Pt", "Pt", "Pt", "Pt", "Pt", "Te", "Te", "Te", "Te", "Te", "Te", "Pt", "Pt", "Pt", "Pt", "Pt", "Pt"], "cartesian_positions_angstrom": [[-6.127, 0.031, -15.854], [-8.845, -7.368, -14.967], [-7.918, -3.355, -14.742], [-5.422, -6.343, -14.72], [-3.809, -2.527, -14.686], [-5.697, -10.207, -14.567], [-5.657, -0.873, -13.488], [-4.292, -8.31, -13.263], [-8.967, -5.475, -13.016], [-4.081, -4.692, -13.074], [-1.771, -1.713, -13.002], [-7.735, -9.633, -12.986], [-6.541, -4.592, -12.676], [-10.461, -9.906, -12.506], [-2.303, -3.657, -11.842], [-3.768, -0.923, -11.847], [-7.478, -1.29, -11.709], [-6.143, -8.396, -11.76], [-9.466, -7.95, -11.694], [-3.622, -6.521, -11.691], [-5.627, -2.752, -11.566], [-7.541, -6.526, -11.376], [-9.556, -9.356, -9.757], [-11.468, -10.805, -9.748], [-5.762, -9.506, -9.687], [-7.696, -10.848, -9.662], [-1.991, -4.159, -9.567], [-5.743, -4.003, -9.598], [-3.924, -5.525, -9.54], [-7.655, -5.355, -9.397], [-7.675, -1.312, -7.781], [-9.6, -8.166, -7.699], [-1.935, -2.665, -7.748], [-5.762, -8.2, -7.7], [-3.857, -1.317, -7.722], [-5.759, -2.677, -7.677], [-3.847, -6.854, -7.641], [-7.672, -6.828, -7.609], [-9.616, -9.531, -5.777], [-5.765, -9.536, -5.767], [-5.766, -4.063, -5.769], [-1.917, -4.049, -5.802], [-7.689, -5.422, -5.74], [-3.842, -5.428, -5.767], [-3.844, 0.001, -5.77], [-0.0, -0.014, -5.794], [-7.693, -6.8, -3.846], [-3.846, -6.8, -3.846], [-3.846, -1.36, -3.846], [-7.693, -1.36, -3.846], [-5.77, -2.72, -3.846], [-1.923, -2.72, -3.846], [-5.77, -8.159, -3.846], [-9.616, -8.159, -3.846], [-5.77, -4.08, -1.923], [-1.923, -4.08, -1.923], [-5.77, -9.519, -1.923], [-9.616, -9.519, -1.923], [-3.846, 0.0, -1.923], [0.0, 0.0, -1.923], [-3.846, -5.44, -1.923], [-7.693, -5.44, -1.923], [-3.846, -1.36, 0.0], [-7.693, -1.36, 0.0], [-3.846, -6.8, 0.0], [-7.693, -6.8, 0.0], [-5.77, -8.159, 0.0], [-9.616, -8.159, 0.0], [-1.923, -2.72, 0.0], [-5.77, -2.72, 0.0], [-5.77, -9.519, 1.923], [-9.616, -9.519, 1.923], [-1.923, -4.08, 1.923], [-5.77, -4.08, 1.923], [-3.846, -5.44, 1.923], [-7.693, -5.44, 1.923], [0.0, 0.0, 1.923], [-3.846, 0.0, 1.923], [-3.846, -6.8, 3.846], [-7.693, -6.8, 3.846], [-7.693, -1.36, 3.846], [-3.846, -1.36, 3.846], [-1.923, -2.72, 3.846], [-5.77, -2.72, 3.846], [-9.616, -8.159, 3.846], [-5.77, -8.159, 3.846], [-1.916, -4.068, 5.784], [-5.774, -4.085, 5.768], [-9.61, -9.534, 5.75], [-5.79, -9.543, 5.74], [-0.004, -0.014, 5.778], [-3.856, -0.048, 5.819], [-7.696, -5.435, 5.809], [-3.844, -5.41, 5.736], [-5.803, -8.071, 7.56], [-9.612, -8.086, 7.589], [-7.671, -1.425, 7.68], [-3.862, -6.765, 7.639], [-3.861, -1.448, 7.772], [-5.785, -2.806, 7.741], [-1.909, -2.776, 7.768], [-7.718, -6.725, 7.803], [-5.769, -9.57, 9.314], [-11.427, -10.852, 9.494], [-9.561, -9.411, 9.476], [-7.709, -10.888, 9.64], [-3.939, -5.471, 9.605], [-2.012, -4.148, 9.715], [-5.834, -4.078, 9.737], [-7.707, -5.569, 9.985], [-5.807, -8.372, 11.289], [-1.595, -0.27, 11.271], [-3.906, -6.995, 11.384], [-9.577, -8.231, 11.481], [-2.154, -2.55, 11.558], [-7.042, -0.742, 11.786], [-5.778, -2.823, 11.798], [-7.575, -7.002, 11.992], [-4.05, -0.337, 12.074], [-8.941, -4.628, 12.079], [-6.72, -4.664, 12.906], [-9.698, -10.028, 13.06], [-3.859, -2.402, 13.166], [-6.564, -9.529, 13.266], [-5.124, -6.374, 13.331], [-3.219, -4.832, 14.265], [-4.167, -8.689, 14.366], [-1.948, -1.06, 14.625], [-8.025, -7.725, 14.818], [-6.984, -4.012, 15.371], [-5.787, -0.412, 15.472], [-4.715, -2.753, 15.928], [-6.023, -6.371, 15.967], [-7.309, -10.026, 15.994], [-5.044, -8.764, 16.85], [-2.569, -1.467, 17.106], [-3.765, -5.104, 16.886], [-2.985, -7.436, 17.69], [-0.642, -0.084, 18.24], [-1.828, -3.738, 18.013], [-6.755, -6.297, 18.456], [-8.169, -9.821, 18.461], [-5.544, -2.586, 18.459], [-4.797, -4.869, 19.372], [-6.033, -8.609, 19.38], [-3.601, -1.211, 19.567], [-5.239, -10.959, 20.737], [-2.654, -3.566, 20.55], [-3.798, -7.255, 20.132]]}, "structure_relaxed_in_r2scan": {"lattice_angstrom": [[-7.693, 0.0, 0.0], [-3.846, -10.879, 0.0], [0.74, 5.025, 36.618]], "species": ["Te", "Te", "Te", "Te", "Te", "Te", "Pt", "Pt", "Pt", "Pt", "Pt", "Pt", "Si", "Si", "Si", "Si", "Si", "Si", "Pt", "Si", "Pt", "Si", "Si", "Si", "Si", "Si", "Si", "Si", "Si", "Si", "Si", "Si", "Si", "Si", "Si", "Si", "Si", "Si", "Si", "Si", "Si", "Si", "Si", "Si", "Si", "Si", "Si", "Si", "Si", "Si", "Si", "Si", "Si", "Si", "Si", "Si", "Si", "Si", "Si", "Si", "Si", "Si", "Si", "Si", "Si", "Si", "Si", "Si", "Si", "Si", "Si", "Si", "Si", "Si", "Si", "Si", "Si", "Si", "Si", "Si", "Si", "Si", "Si", "Si", "Si", "Si", "Si", "Si", "Si", "Si", "Si", "Si", "Si", "Si", "Si", "Si", "Si", "Si", "Si", "Si", "Si", "Si", "Si", "Si", "Si", "Si", "Si", "Si", "Si", "Si", "Si", "Pt", "Si", "Si", "Si", "Si", "Si", "Pt", "Si", "Pt", "Si", "Pt", "Pt", "Pt", "Pt", "Te", "Te", "Te", "Te", "Te", "Te", "Pt", "Pt", "Pt", "Pt", "Pt", "Pt", "Te", "Te", "Te", "Te", "Te", "Te", "Pt", "Pt", "Pt", "Pt", "Pt", "Pt"], "cartesian_positions_angstrom": [[-6.186, -0.044, -15.84], [-8.979, -7.358, -14.991], [-7.934, -3.492, -14.683], [-5.461, -6.381, -14.695], [-3.798, -2.532, -14.703], [-5.659, -10.165, -14.53], [-5.623, -0.903, -13.459], [-4.26, -8.283, -13.212], [-9.163, -5.49, -12.959], [-4.178, -4.666, -13.087], [-1.724, -1.727, -13.055], [-7.729, -9.636, -12.983], [-6.535, -4.553, -12.621], [-10.394, -9.888, -12.561], [-2.441, -3.571, -11.818], [-3.667, -0.902, -11.883], [-7.466, -1.318, -11.725], [-6.159, -8.379, -11.759], [-9.451, -7.962, -11.626], [-3.552, -6.457, -11.719], [-5.576, -2.728, -11.501], [-7.541, -6.478, -11.437], [-9.536, -9.388, -9.722], [-11.466, -10.809, -9.759], [-5.753, -9.492, -9.686], [-7.67, -10.864, -9.662], [-2.012, -4.13, -9.574], [-5.77, -4.037, -9.57], [-3.92, -5.53, -9.55], [-7.691, -5.362, -9.422], [-7.682, -1.311, -7.78], [-9.594, -8.182, -7.692], [-1.936, -2.671, -7.735], [-5.757, -8.196, -7.698], [-3.851, -1.32, -7.718], [-5.762, -2.67, -7.68], [-3.838, -6.86, -7.651], [-7.675, -6.83, -7.625], [-9.616, -9.535, -5.768], [-5.768, -9.532, -5.767], [-5.767, -4.067, -5.775], [-1.915, -4.054, -5.798], [-7.689, -5.429, -5.748], [-3.839, -5.431, -5.774], [-3.843, 0.0, -5.769], [-0.004, -0.012, -5.796], [-7.693, -6.8, -3.846], [-3.846, -6.8, -3.846], [-3.846, -1.36, -3.846], [-7.693, -1.36, -3.846], [-5.77, -2.72, -3.846], [-1.923, -2.72, -3.846], [-5.77, -8.159, -3.846], [-9.616, -8.159, -3.846], [-5.77, -4.08, -1.923], [-1.923, -4.08, -1.923], [-5.77, -9.519, -1.923], [-9.616, -9.519, -1.923], [-3.846, 0.0, -1.923], [0.0, 0.0, -1.923], [-3.846, -5.44, -1.923], [-7.693, -5.44, -1.923], [-3.846, -1.36, 0.0], [-7.693, -1.36, 0.0], [-3.846, -6.8, 0.0], [-7.693, -6.8, 0.0], [-5.77, -8.159, 0.0], [-9.616, -8.159, 0.0], [-1.923, -2.72, 0.0], [-5.77, -2.72, 0.0], [-5.77, -9.519, 1.923], [-9.616, -9.519, 1.923], [-1.923, -4.08, 1.923], [-5.77, -4.08, 1.923], [-3.846, -5.44, 1.923], [-7.693, -5.44, 1.923], [0.0, 0.0, 1.923], [-3.846, 0.0, 1.923], [-3.846, -6.8, 3.846], [-7.693, -6.8, 3.846], [-7.693, -1.36, 3.846], [-3.846, -1.36, 3.846], [-1.923, -2.72, 3.846], [-5.77, -2.72, 3.846], [-9.616, -8.159, 3.846], [-5.77, -8.159, 3.846], [-1.914, -4.074, 5.762], [-5.759, -4.068, 5.774], [-9.607, -9.53, 5.748], [-5.779, -9.541, 5.763], [0.004, -0.008, 5.771], [-3.852, -0.034, 5.814], [-7.677, -5.425, 5.782], [-3.843, -5.422, 5.752], [-5.769, -8.123, 7.639], [-9.59, -8.105, 7.604], [-7.682, -1.398, 7.675], [-3.845, -6.784, 7.663], [-3.848, -1.394, 7.778], [-5.776, -2.764, 7.737], [-1.926, -2.752, 7.704], [-7.68, -6.753, 7.735], [-5.691, -9.471, 9.563], [-11.391, -10.866, 9.528], [-9.526, -9.433, 9.493], [-7.646, -10.886, 9.7], [-3.924, -5.461, 9.618], [-1.963, -4.152, 9.6], [-5.845, -4.094, 9.698], [-7.758, -5.551, 9.793], [-6.133, -8.281, 11.58], [-1.467, -0.511, 11.268], [-3.967, -7.023, 11.364], [-9.645, -8.266, 11.499], [-1.916, -2.804, 11.536], [-6.906, -0.842, 11.762], [-5.681, -2.906, 11.763], [-7.848, -6.703, 11.883], [-3.943, -0.411, 12.13], [-9.11, -4.487, 13.018], [-6.771, -4.626, 12.893], [-9.669, -10.1, 13.058], [-3.728, -2.58, 13.052], [-6.348, -9.846, 13.36], [-5.316, -6.617, 13.273], [-3.58, -4.974, 14.43], [-4.079, -8.763, 14.433], [-1.879, -1.321, 14.638], [-7.906, -7.674, 14.713], [-7.084, -3.981, 15.4], [-5.773, -0.417, 15.481], [-4.793, -2.768, 16.037], [-6.048, -6.34, 16.028], [-7.368, -9.965, 16.013], [-5.082, -8.76, 16.914], [-2.637, -1.426, 17.085], [-3.803, -5.101, 17.01], [-3.05, -7.455, 17.847], [-0.676, -0.09, 18.21], [-1.862, -3.68, 18.022], [-6.804, -6.183, 18.464], [-8.184, -9.745, 18.458], [-5.573, -2.515, 18.544], [-4.835, -4.797, 19.478], [-6.081, -8.474, 19.421], [-3.605, -1.139, 19.59], [-5.236, -10.838, 20.692], [-2.651, -3.512, 20.532], [-3.821, -7.194, 20.268]]}}], "notes_on_the_results": {"notes": ["in its cell the two crystals have mixed, so the interface isn't abrupt: the barrier there is that of the mixed layer found, and not of the contact's own crystal and face, and the interface energy includes the heat of that reaction, as far as this thin cell and short search let it go", "the search could add or remove atoms at the chemical potentials given, as if from a reservoir, and the interface energy includes what that gained; had the two crystals been their only source, with pure elements left over, the same cells would give 0.39 J/m², or less if those elements reacted in turn"]}, "run_times": ["structure search with the learned potential PET-MAD (149 atoms): 1,004 s on 16 vCPUs (AMD EPYC).", "r²SCAN relaxation in our DFT code (149 atoms): 171 s on 16 vCPUs (AMD EPYC).", "r²SCAN single point in our DFT code (149 atoms): 1,101 s on 16 vCPUs (AMD EPYC)."]}